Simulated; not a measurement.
{"formula": "Zr2NiAs2", "space_group": "P6_3/mmc", "property": "Seebeck coefficient against doping and temperature", "of": {"carriers": "holes"}, "method": {"name": "Boltzmann equation at a constant relaxation time, on r²SCAN's bands with spin–orbit coupling", "program": "The DFT code and BoltzTraP2 26.3.1", "known_error": "In our tests on six undoped semimetals at 300 K, it had the wrong sign in four, and missed the measured coefficients by 9 to 177 μV/K. In later tests with the DFT code on ScAs and WSi₂, whose bands overlap by over 1 eV, it had the right signs, and missed their small coefficients by up to 7 μV/K. Our only test on a doped crystal whose bands overlap by over 0.1 eV in r²SCAN was Cu₃SbSe₄, which is really a semiconductor, and there it missed measured coefficients by up to 340 μV/K. Our checks add no k-points between the lines that a note describes, so a value can occasionally be off by several times what they show, above all where many bands cross near an edge, as in a supercell."}, "notes": ["Each mass is that of one parabolic band with as many holes and the same conductivity or Seebeck coefficient. Those are of the holes alone, and count the undoped crystal's own among them.", "The values without an axis are for grains of all orientations side by side.", "While one sign of carrier conducts, the coefficient depends on how the relaxation time changes with energy, and not on its length. The second set of values has scattering in proportion to the density of states, which in doped crystals missed measurements by more, nearly always falling short, and sometimes had the wrong sign. Among undoped semimetals it had the measured sign in CoSi, NbP, NbAs, TaAs and ScAs, but on r²SCAN's bands not in Fe₂VAl.", "Doping only moves the Fermi level in the static crystal's bands, which is crude at 10²¹ per cm³. Phonon drag and polarons are left out, and whether the crystal can be so doped or so heated isn't calculated."], "caution": "Some of these results are doubtful; see the notes after them.", "structure": {"cell": {"a": 3.906, "c": 13.258}, "sites": [["Zr", "4f", "1/3", "2/3", 0.6122], ["Ni", "2b", 0, 0, 0.25], ["As", "2a", 0, 0, 0], ["As", "2c", "1/3", "2/3", 0.25]], "relaxed_in": "r²SCAN", "starting_structure": "a calculated one from the Materials Project"}, "values": {"net_doping_per_cm3": [1e+18, 1e+19, 1e+20, 1e+21], "seebeck_coefficient_microvolt_per_K": {"300 K": [-16, -16, -15, -4], "600 K": [-29, -29, -28, -6], "900 K": [-36, -36, -34, -8]}, "seebeck_coefficient_with_scattering_by_density_of_states_microvolt_per_K": {"300 K": [2, 2, 2, -13], "600 K": [-2, -2, -2, -13], "900 K": [-4, -4, -5, -9]}, "seebeck_coefficient_by_axis_microvolt_per_K": {"a": {"300 K": [-14, -14, -13, -1], "600 K": [-24, -24, -22, -2], "900 K": [-27, -27, -25, -1]}, "c": {"300 K": [-20, -20, -19, -10], "600 K": [-40, -40, -38, -16], "900 K": [-53, -53, -51, -23]}}, "conductivity_over_relaxation_time_1e18_per_ohm_m_s": {"300 K": [100, 100, 100, 87], "600 K": [110, 110, 110, 93], "900 K": [110, 110, 110, 100]}, "conductivity_over_relaxation_time_by_axis_1e18_per_ohm_m_s": {"a": {"300 K": [100, 100, 100, 91], "600 K": [110, 110, 110, 96], "900 K": [110, 110, 110, 100]}, "c": {"300 K": [100, 100, 100, 80], "600 K": [110, 110, 100, 87], "900 K": [120, 120, 110, 97]}}, "undoped_seebeck_coefficient_microvolt_per_K": {"300 K": -16, "600 K": -29, "900 K": -36}, "undoped_seebeck_coefficient_with_scattering_by_density_of_states_microvolt_per_K": {"300 K": 2, "600 K": -2, "900 K": -4}, "undoped_seebeck_coefficient_by_axis_microvolt_per_K": {"a": {"300 K": -14, "600 K": -24, "900 K": -27}, "c": {"300 K": -20, "600 K": -40, "900 K": -53}}, "undoped_conductivity_over_relaxation_time_1e18_per_ohm_m_s": {"300 K": 100, "600 K": 110, "900 K": 110}, "undoped_conductivity_over_relaxation_time_by_axis_1e18_per_ohm_m_s": {"a": {"300 K": 100, "600 K": 110, "900 K": 110}, "c": {"300 K": 100, "600 K": 110, "900 K": 120}}, "undoped_carriers_of_each_sign_per_cm3": {"300 K": 6.1e+20, "600 K": 6.9e+20, "900 K": 8.3e+20}, "fermi_level_below_the_valence_band_top_eV": {"300 K": [0.32, 0.32, 0.33, 0.44], "600 K": [0.33, 0.33, 0.34, 0.44], "900 K": [0.33, 0.34, 0.34, 0.43]}, "conductivity_mass_in_electron_masses": {"300 K": [0.58, 0.58, 0.58, 0.61], "600 K": [0.59, 0.59, 0.59, 0.63], "900 K": [0.62, 0.62, 0.63, 0.66]}, "seebeck_mass_in_electron_masses": {"300 K": [1.1, 1.1, 1.1, 1.1], "600 K": [1.1, 1.1, 1.1, 1.3], "900 K": [1.2, 1.2, 1.2, 1.3]}, "overlap_of_these_bands_eV": 0.58}, "ground_state": {"method": "r²SCAN", "program": "dft", "energy_above_hull_meV_per_atom": 0, "magnetic_order": "none"}, "notes_on_the_results": {"notes": ["The undoped crystal's own electrons and holes change the coefficient by 10 μV/K or more up to 10²¹ per cm³ at 300 K, up to 10²¹ at 600 K and up to 10²¹ at 900 K, and the second set's often at heavier doping and lower temperature too. Those values, of which some even have their sign reversed, hang on the overlap, and on giving electrons and holes the same relaxation time. r²SCAN can close a real gap. HSE06 gives these bands no gap.", "The bands have an overlap of 0.58 eV, against an overlap of 0.62 eV without spin–orbit coupling. A narrow gap or an overlap can change much with the method, and these results with it.", "The sums count the calculated bands' states within 1.2 eV of the band edges, with BoltzTraP2's limit on the Fermi function's argument (fd._FD_XMAX) set to 60. For the second set, our script finds the mean squared velocity at each energy in bins of 0.005 meV, on up to eight randomly shifted k-meshes.", "BoltzTraP2 interpolated the bands from 2,123 k-points that symmetry leaves distinct, and misses further points near the edges by about 3 meV. The crystal's lattice planes lie up to 13.3 Å apart, so each k-point near a band edge was put on a line of 12 across the zone, at right angles to those planes. As a check, the sums were repeated with lines of half as many, and with a Fourier series that is smoother from one line to the next, and on a coarser mesh of the interpolated bands, each time with other random shifts. That changes the given tables of Seebeck coefficients and conductivities by 3% or less, with a coefficient's size taken as at least 86 μV/K and at most 500.", "If the real crystal has a gap, even HSE06 may leave it too narrow or closed, since the structure was relaxed without one, which can move the bonds that set it.", "The undoped values hang on the overlap, and the coefficient above all on the assumption that electrons and holes have the same relaxation time. At 300 K the two sets disagree even in its sign, so the bands alone don't settle it.", "No doping that was calculated gives the coefficient the carriers' own sign, so they have no power factor."]}, "run_times": {"this_property": ["r²SCAN+SOC single point with band energies, 11 runs (10 atoms, 484 k-points): from 19 s (bands at 28 k-points) to 2.7 min (bands at 247 k-points) on 16 vCPUs, summing to 13 min.", "BoltzTraP2, band interpolation and Boltzmann transport, 4 runs (10 atoms, 18 bands): from 75 s to 2.9 min (both of those: 2,123 irreducible k-points) on 4 vCPUs (AMD EPYC), summing to 8.5 min.", "Together these used 3.9 vCPU-hours."]}}